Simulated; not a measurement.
{"material": "amorphous C₈₆Si₁₄ at 2.275 g/cm³", "family": "covalent amorphous films", "design": {"base": "C", "second": "Si", "second_percent": 14, "third": null, "third_percent": 0, "fourth": null, "fourth_percent": 0, "packing": 74}, "nominal_atomic_percent": {"C": 86.0, "Si": 14.0}, "method": "One cell of this glass, which learned potentials quenched from the melt and DFT then relaxed. One cell's values scatter about the glass's. Springs hindered gas molecules from forming while it was hot, and where there is Si they also hinder any O from bonding to C or H. The density is an input. So fast a quench leaves far more dangling bonds than a real film has, and the composition may really crystallise or unmix. VASP then calculated the cells in r²SCAN+rVV10 at one k-point, without spin. A cell counts as relaxed if no force is over 0.15 eV/Å. A learned potential proposes how the ions follow a strain or a field, and directions in which it slides are pinned. That can leave one cell's modulus a fifth too high. The moduli are Voigt's averages, an upper bound. Neighbours are counted within 0.4 Å of the sum of their covalent radii but not across four-membered rings, and their means are over the atoms other than hydrogen. The mean bond length averages each kind of bond's median, and leaves out bonds to hydrogen. The formation energy is from the elements' crystals and molecules, whose runs had their own cutoff and k-meshes, with no correction. The electrons' responses are plain r²SCAN's. The spectrum is of independent electrons on a finer mesh, with the empty bands raised by HSE06's shift. The index is at 633 nm, from ε∞ in a finite field, with that spectrum's dispersion. A defect's absorption can pull a cell's index below √ε∞.", "check_against_measurements": {"summary": "Against measurements on deposited films, at their measured densities, this method's mean error, and its root-mean-square error in a change, were: Young's modulus 15% high and 31% (9 cases, and 4 with no value); index 31% high and 76% (10 cases, and 7 with no value); dielectric constant κ 4% low and 23% (13 cases, and 1 with no value). Over amorphous materials of all sorts, they were 1% high and 2% for 50 bond lengths, and 1% high and 13% for 53 coordination numbers. The index did no better than predicting no change. No formation energy or thermal conductivity was compared.", "properties": {"Young's modulus": {"bar": "missed, with an error in a change of 31%, against a bar of 22% and 143% for predicting no change", "least_change_taken_as_resolved": "37%"}, "dielectric constant κ": {"bar": "missed, with an error in a change of 23%, against a bar of 15% and 40% for predicting no change", "least_change_taken_as_resolved": "27%"}, "mean bond length": {"bar": "missed, with an error in a change of 2.7% among films, against a bar of 2% and 22% for predicting no change", "least_change_taken_as_resolved": "4%"}, "mean coordination number": {"bar": "missed, with an error in a change of 13% (15% among films), against a bar of 10% and 69% for predicting no change", "least_change_taken_as_resolved": "17%"}}, "failed": {"refractive index": "an error in a change of 76%, against a bar of 3.5% and 18% for predicting no change"}}, "atoms_in_the_cell": {"C": 86, "Si": 14}, "density_g_per_cm3": 2.275, "youngs_modulus_gpa": 209.73, "mean_coordination": 3.24, "mean_bond_length_angstrom": 1.596, "formation_energy_ev_per_atom": 0.508, "pressure_gpa": -0.412, "bulk_modulus_gpa": 142.286, "shear_modulus_gpa": 83.602, "hse06_gap_between_levels_at_gamma_ev": 0.271, "failures": ["It gave no response to a field. Its gap in r²SCAN is under 0.25 eV, which is too narrow for a finite field."], "structure_from_the_learned_potential": {"cubic_cell_side_angstrom": 10.135, "positions_angstrom": {"C": [[5.516, 1.533, 4.189], [1.621, 4.601, 8.989], [4.398, 9.607, 5.855], [4.958, 4.466, 6.296], [1.997, 8.97, 2.569], [4.904, 8.95, 0.897], [7.411, 2.738, 2.976], [9.79, 8.986, 8.1], [8.143, 2.957, 1.825], [6.003, 2.592, 3.354], [2.615, 5.64, 0.93], [6.309, 0.453, 4.732], [2.31, 5.696, 9.578], [2.687, 6.578, 7.314], [6.944, 6.592, 7.398], [9.985, 2.993, 6.241], [3.778, 3.022, 8.47], [9.16, 5.981, 0.271], [7.346, 0.073, 1.017], [5.342, 7.626, 2.975], [2.099, 0.126, 8.523], [6.425, 7.145, 6.215], [7.042, 9.116, 1.856], [0.33, 9.739, 7.108], [7.705, 7.271, 3.339], [1.109, 3.155, 6.9], [3.634, 3.069, 4.65], [4.016, 3.477, 6.064], [6.397, 7.139, 3.8], [8.584, 8.316, 7.679], [3.961, 8.591, 6.85], [9.757, 1.265, 0.905], [2.126, 2.256, 6.725], [1.948, 5.508, 6.699], [8.2, 6.287, 9.351], [3.17, 2.086, 9.484], [4.158, 1.625, 4.677], [9.719, 6.768, 1.312], [7.996, 7.178, 8.215], [8.04, 8.204, 2.311], [7.156, 5.335, 9.233], [9.745, 0.268, 6.042], [4.512, 0.022, 8.745], [7.681, 0.577, 4.962], [3.405, 2.846, 7.14], [5.379, 4.029, 10.113], [5.741, 9.506, 5.443], [3.388, 7.409, 6.402], [9.379, 9.099, 0.479], [1.162, 10.088, 9.556], [8.793, 0.277, 0.781], [1.079, 1.032, 0.442], [5.414, 4.617, 7.651], [1.136, 3.493, 9.908], [3.651, 7.865, 9.177], [8.427, 9.889, 5.798], [9.145, 8.106, 1.381], [3.622, 0.616, 5.525], [2.848, 6.722, 8.727], [6.772, 4.386, 0.064], [4.854, 3.879, 8.753], [4.153, 8.801, 8.221], [1.648, 0.021, 7.226], [1.743, 2.282, 9.936], [1.988, 5.539, 5.147], [7.891, 8.895, 6.551], [3.891, 8.126, 0.413], [7.894, 3.917, 0.785], [9.124, 4.572, 0.571], [0.154, 3.774, 0.926], [2.208, 0.854, 6.066], [6.625, 8.525, 6.071], [3.369, 0.728, 8.888], [5.698, 8.592, 1.982], [0.23, 6.23, 2.534], [9.451, 1.782, 5.926], [6.453, 5.474, 8.024], [8.388, 1.79, 4.959], [1.486, 4.481, 7.543], [0.116, 9.178, 9.431], [4.027, 7.164, 3.179], [9.628, 2.546, 1.675], [6.042, 6.433, 5.05], [8.244, 2.843, 4.146], [5.254, 5.242, 5.061], [1.4, 8.841, 3.791]], "Si": [[2.928, 7.392, 1.752], [5.629, 0.374, 0.188], [2.268, 0.69, 1.965], [3.63, 6.471, 4.815], [9.388, 4.08, 4.815], [0.921, 0.317, 4.665], [9.052, 6.217, 4.043], [4.864, 4.056, 3.56], [0.723, 2.078, 3.19], [0.951, 7.053, 4.194], [1.923, 3.895, 4.098], [4.152, 4.413, 1.364], [1.33, 4.84, 2.037], [4.131, 2.023, 1.034]]}}, "structure_relaxed_by_dft": {"cubic_cell_side_angstrom": 10.135, "positions_angstrom": {"C": [[5.527, 1.529, 4.174], [1.604, 4.608, 8.991], [4.405, 9.597, 5.818], [4.982, 4.442, 6.278], [2.02, 8.985, 2.549], [4.929, 8.944, 0.877], [7.424, 2.763, 2.991], [9.791, 8.995, 8.103], [8.164, 2.962, 1.84], [6.023, 2.602, 3.362], [2.634, 5.615, 0.922], [6.313, 0.437, 4.681], [2.301, 5.7, 9.572], [2.67, 6.577, 7.301], [6.953, 6.619, 7.416], [9.937, 2.991, 6.281], [3.764, 3.032, 8.445], [9.162, 5.982, 0.27], [7.345, 0.09, 1.024], [5.351, 7.596, 2.974], [2.096, 0.115, 8.525], [6.455, 7.153, 6.213], [7.042, 9.131, 1.884], [0.32, 9.751, 7.111], [7.731, 7.337, 3.409], [1.091, 3.16, 6.902], [3.644, 3.073, 4.622], [4.018, 3.476, 6.045], [6.407, 7.135, 3.809], [8.565, 8.348, 7.72], [3.984, 8.582, 6.825], [9.767, 1.271, 0.91], [2.115, 2.265, 6.704], [1.932, 5.499, 6.697], [8.205, 6.283, 9.364], [3.155, 2.087, 9.462], [4.162, 1.623, 4.659], [9.728, 6.791, 1.338], [7.968, 7.211, 8.265], [8.066, 8.258, 2.372], [7.184, 5.292, 9.194], [9.736, 0.251, 6.022], [4.517, 0.024, 8.727], [7.679, 0.572, 4.927], [3.396, 2.842, 7.117], [5.394, 4.01, 10.08], [5.738, 9.493, 5.396], [3.375, 7.407, 6.384], [9.361, 9.095, 0.47], [1.173, 10.081, 9.573], [8.803, 0.286, 0.792], [1.088, 1.038, 0.452], [5.447, 4.592, 7.616], [1.122, 3.499, 9.905], [3.662, 7.864, 9.151], [8.412, 9.885, 5.806], [9.137, 8.115, 1.401], [3.617, 0.613, 5.492], [2.842, 6.731, 8.716], [6.79, 4.352, 0.024], [4.858, 3.874, 8.722], [4.172, 8.801, 8.196], [1.648, 0.002, 7.224], [1.716, 2.28, 9.909], [1.983, 5.505, 5.146], [7.866, 8.934, 6.604], [3.919, 8.115, 0.395], [7.899, 3.906, 0.781], [9.125, 4.584, 0.584], [0.165, 3.789, 0.953], [2.204, 0.852, 6.056], [6.619, 8.529, 6.073], [3.366, 0.73, 8.863], [5.705, 8.584, 1.996], [0.262, 6.271, 2.532], [9.421, 1.773, 5.933], [6.484, 5.457, 7.994], [8.365, 1.783, 4.964], [1.458, 4.483, 7.548], [0.112, 9.187, 9.431], [4.036, 7.109, 3.169], [9.651, 2.553, 1.7], [6.071, 6.41, 5.051], [8.176, 2.896, 4.209], [5.275, 5.232, 5.052], [1.439, 8.835, 3.785]], "Si": [[2.945, 7.379, 1.735], [5.651, 0.352, 0.14], [2.252, 0.705, 1.983], [3.619, 6.444, 4.811], [9.233, 4.157, 4.952], [0.919, 0.289, 4.662], [9.032, 6.311, 4.215], [4.877, 4.058, 3.55], [0.715, 2.056, 3.216], [0.967, 7.041, 4.193], [1.935, 3.858, 4.111], [4.154, 4.371, 1.34], [1.333, 4.85, 2.052], [4.099, 1.972, 1.028]]}}, "run_times": ["melt and quenches on learned NEPs in LAMMPS, and an anneal on PET-MAD-S 1.6, 6 runs (100 atoms): 5,472 to 5,688 s each on 4 vCPUs (AMD EPYC).", "r²SCAN+rVV10 relaxation in VASP, 5 runs (100 atoms): 320 to 1,696 s each on 16 vCPUs (AMD EPYC).", "a step, with no result, 4 runs: 55 to 59 s each on 16 vCPUs (AMD EPYC, Intel Xeon).", "r²SCAN+rVV10 elastic constants in VASP, 5 runs (100 atoms): 490 to 1,400 s each on 16 vCPUs (AMD EPYC, Intel Xeon).", "HSE06 levels in VASP, 4 runs (100 atoms): 88 to 134 s each on 16 vCPUs (AMD EPYC).", "r²SCAN optical spectrum in VASP, 4 runs (100 atoms): 214 to 356 s each on 16 vCPUs (AMD EPYC, Intel Xeon)."]}